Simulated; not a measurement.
{"material": "amorphous SiO₂/largely crystalline HfO₂ with an oxide layer of P, at 3.6×10¹⁴ cations/cm²", "family": "thinner and thicker dipole layers between amorphous silica and largely crystalline hafnia", "design": {"dopant": "P", "codopant": null, "share": 50, "cations": 4}, "added_cations_1e14_per_cm2": {"P": 3.63}, "method": "Learned potentials made this structure. NEP89 quenched the two films, and PET-MAD relaxed them, and then, with every mass set to 25 u, melted the middle of the stack at 5000 K, held it at 3200 K for 4.5 ps, cooled it to 1400 K in 9 ps and then to 100 K, and relaxed it. r²SCAN at 500 eV (PAW, Γ point, dipole correction) then relaxed it for up to 12 steps, towards 0.12 eV/Å. Atoms tagged 0 stayed where the potentials put them, and those tagged 2 moved as one body. The undoped stacks' and crystalline oxides' values were calculated beforehand in the DFT code, with the same PAW files. A threshold shift is the vacuum step of a blank, which is the same stack with a layer of HfO₂, less this stack's. In trials with P alone, at eight cations a cell, no chain of bonds joined the silica to the hafnia in 3 of 16 cells. The shift of such a cell is that of two separate faces with the oxide between them, and not of a bonded gate stack. The blank's layer has as many cations as this one. What HSE06 adds to the blank is taken from a blank with eight. No cell was tested for whether bonds still join the silica to the hafnia.", "check_against_measurements": "At this dose the method failed its check. With La, Al and Y, mean shifts from the blank were 0.165 V off, where predicting no shift gives 0.166, though the three came out in the measured order. From the stack with no layer, which wasn't the check's zero, they were 0.05 V off. The measured values were interpolated or scaled from other doses, and the other elements and quantities are unchecked at this one. No measured shift was compared for P.", "limits": "There is no silicon channel, gate metal or fixed charge, and the layer was put at the interface by hand. The potentials have no explicit long-range electrostatics. PET-MAD's energies favour large dipoles more than r²SCAN's do, so it probably exaggerates differences between layers. The slab's free faces can set its gap. The melt's height is fixed by an assumed volume for each oxide, which the added thickness mostly repeats.", "note": "This is one small glass. Its step scatters from glass to glass by 0.6 to 1.2 V, depending on the layer, so only the mean of many is a prediction. A state's shares are as the DFT code divides it among the atoms, and another division would give other shares.", "zero_of_the_shifts": "The blank only adds HfO₂ to HfO₂, which should shift nothing, yet its vacuum step lies 0.21 ± 0.05 V from that of the stack with no layer, for an unknown cause. So the zero of these shifts is unsure by about that much, and those from the blank were mostly more negative than the measured ones.", "threshold_shift_of_all_cells_V": {"mean": -0.43, "standard_error": 0.091, "cells": 123, "mean_from_the_stack_with_no_layer": -0.207}, "r2SCAN": {"vacuum_step_hafnia_less_silica_eV": -0.015, "slab_gap_eV": 4.135, "highest_filled_state_shares": {"O": 0.95, "Si": 0.0, "Hf": 0.05, "P": 0.0}, "lowest_empty_state_shares": {"O": 0.69, "Si": 0.27, "Hf": 0.02, "P": 0.03}, "threshold_shift_V": -1.583, "largest_force_left_eV_per_angstrom": 0.116, "dopants": {"P": {"effective_coordination_number": 3.91, "oxygen_bond_angstrom": 1.537, "share_of_its_oxygens_on_Si": 0.38, "share_of_its_oxygens_on_Hf": 0.56}}, "Si_O_Si_bridges": 43, "oxygens_on_one_Si": 10, "O_O_bonds": 0}, "structure_from_the_learned_potentials": {"cell_angstrom": [10.5, 10.5, 29.0], "elements": "O O Si O O Si O Si Si O O O Si O O O O O O O O O O Si O O O O O Si Si O Si Si O O O O Si O O O O Si Si O Si Si Si O O Si Si O Si O O O Si O O O Si O Si O O Si O O O Si O O Hf O O O Hf O Hf O O O O O O Hf O O Hf O O O O O Hf O Hf O Hf O Hf O Hf Hf O Hf Hf Hf O Hf O O Hf O O Hf O Hf O Hf O O O O O O O O Hf Hf O Hf O O O O Hf O Hf O O O O O O O O P P O O O O P P O", "tags": "10111001000001111011110001100110010111100010001010000010110100100001101012122121121112211211112112221122221222212121212211221221111211122221121211111111111111", "positions_angstrom": [[6.395, 6.68, 11.044], [4.267, 9.809, 9.018], [1.77, 1.438, 11.901], [9.831, 2.884, 13.982], [0.297, 2.104, 11.701], [1.011, 0.326, 6.971], [6.202, 9.382, 7.098], [7.404, 10.49, 12.09], [4.406, 6.244, 7.439], [1.91, 1.123, 5.869], [3.037, 5.492, 7.83], [6.726, 3.792, 5.41], [10.164, 8.204, 6.858], [1.189, 6.592, 10.147], [8.672, 0.721, 12.805], [1.309, 10.491, 12.569], [8.369, 3.096, 11.807], [7.624, 4.59, 7.828], [2.288, 9.012, 10.612], [6.177, 10.022, 13.04], [2.729, 2.406, 12.788], [2.532, 1.059, 10.474], [8.337, 10.475, 8.088], [10.288, 6.881, 9.399], [7.386, 8.302, 9.136], [2.174, 4.206, 9.693], [7.857, 9.084, 11.452], [5.408, 3.419, 7.692], [9.9, 5.67, 8.393], [2.202, 9.192, 12.236], [4.946, 9.056, 13.339], [10.489, 1.35, 7.676], [3.357, 1.663, 6.396], [2.296, 5.538, 10.641], [8.288, 2.269, 6.756], [1.939, 5.257, 12.235], [3.817, 6.314, 10.739], [10.24, 4.086, 16.268], [7.674, 7.735, 10.61], [9.252, 4.658, 5.906], [2.946, 2.609, 7.677], [0.332, 9.541, 6.245], [3.65, 9.726, 12.72], [2.288, 4.052, 8.005], [7.985, 3.82, 6.438], [8.599, 2.178, 9.392], [7.532, 2.505, 10.563], [4.647, 9.438, 7.477], [2.753, 10.199, 9.581], [0.233, 6.815, 6.223], [1.908, 10.267, 8.195], [6.268, 4.406, 8.681], [8.918, 1.454, 7.994], [4.84, 5.424, 6.074], [9.12, 3.676, 15.216], [10.433, 8.205, 8.472], [1.82, 7.803, 12.989], [6.479, 3.661, 10.09], [7.622, 9.087, 7.751], [9.094, 6.953, 10.517], [4.16, 0.255, 6.624], [5.475, 5.844, 8.648], [9.446, 2.164, 12.601], [4.175, 7.852, 7.23], [10.364, 5.351, 6.861], [8.543, 8.26, 6.698], [1.026, 4.237, 7.004], [1.435, 6.293, 13.464], [9.981, 1.206, 17.442], [4.233, 2.712, 5.48], [6.831, 1.096, 11.014], [5.255, 3.833, 6.095], [8.238, 6.516, 18.868], [6.714, 0.744, 23.53], [10.301, 2.582, 19.182], [6.717, 4.244, 23.54], [1.463, 0.742, 23.53], [4.65, 2.737, 17.879], [2.759, 9.485, 23.161], [1.604, 0.657, 16.1], [6.437, 5.956, 19.256], [9.484, 2.492, 21.771], [5.404, 0.621, 19.928], [0.347, 4.418, 19.9], [6.29, 5.023, 17.461], [9.156, 7.744, 23.582], [6.762, 5.991, 21.578], [1.595, 4.637, 16.759], [2.808, 5.254, 18.247], [6.759, 9.494, 21.573], [1.571, 6.149, 19.43], [0.265, 0.76, 19.947], [5.458, 7.655, 19.827], [1.489, 2.89, 17.963], [6.763, 2.501, 21.576], [9.152, 7.137, 15.884], [8.076, 0.389, 16.779], [1.511, 5.988, 21.578], [2.761, 2.488, 23.164], [6.715, 7.745, 23.532], [4.484, 9.36, 19.295], [7.936, 2.74, 15.778], [8.01, 9.491, 23.157], [4.231, 9.487, 21.771], [0.097, 0.742, 22.057], [8.012, 2.49, 23.161], [0.58, 6.312, 17.666], [8.011, 5.991, 23.163], [2.76, 5.986, 23.166], [0.096, 7.741, 22.057], [3.904, 7.738, 23.588], [3.466, 3.866, 13.925], [3.909, 4.237, 23.59], [6.605, 10.152, 15.642], [5.345, 7.739, 22.06], [2.801, 8.139, 19.463], [4.234, 5.989, 21.778], [6.378, 2.375, 19.442], [1.463, 7.738, 23.533], [0.1, 4.242, 22.061], [9.732, 10.292, 15.535], [1.33, 9.565, 19.449], [9.156, 0.739, 23.582], [9.482, 9.492, 21.765], [5.704, 4.211, 19.976], [3.904, 0.733, 23.584], [1.514, 2.498, 21.577], [8.395, 5.063, 14.673], [2.733, 3.253, 15.712], [4.703, 8.835, 14.941], [6.073, 3.345, 16.496], [5.35, 4.241, 22.064], [2.251, 5.563, 14.686], [3.027, 1.769, 17.252], [2.911, 0.173, 18.681], [4.236, 2.491, 21.777], [1.509, 9.489, 21.574], [9.159, 4.239, 23.584], [5.345, 0.739, 22.058], [8.323, 9.323, 17.87], [9.441, 7.632, 17.858], [1.466, 4.241, 23.539], [0.18, 7.845, 19.768], [9.484, 5.991, 21.774], [8.347, 2.754, 19.227], [4.891, 7.54, 12.727], [4.305, 0.603, 16.006], [5.158, 3.503, 14.776], [6.74, 1.586, 17.603], [0.282, 0.146, 16.576], [5.165, 9.864, 16.035], [4.911, 5.07, 12.56], [0.522, 9.391, 17.516], [8.05, 7.31, 13.586], [5.074, 9.147, 17.385], [5.038, 6.335, 11.767], [8.917, 6.544, 14.487], [10.366, 6.279, 13.819]]}, "structure_after_r2SCAN": {"cell_angstrom": [10.5, 10.5, 29.0], "elements": "O O Si O O Si O Si Si O O O Si O O O O O O O O O O Si O O O O O Si Si O Si Si O O O O Si O O O O Si Si O Si Si Si O O Si Si O Si O O O Si O O O Si O Si O O Si O O O Si O O Hf O O O Hf O Hf O O O O O O Hf O O Hf O O O O O Hf O Hf O Hf O Hf O Hf Hf O Hf Hf Hf O Hf O O Hf O O Hf O Hf O Hf O O O O O O O O Hf Hf O Hf O O O O Hf O Hf O O O O O O O O P P O O O O P P O", "tags": "10111001000001111011110001100110010111100010001010000010110100100001101012122121121112211211112112221122221222212121212211221221111211122221121211111111111111", "positions_angstrom": [[6.43, 6.728, 10.993], [4.267, 9.809, 9.018], [1.872, 1.462, 11.858], [10.083, 2.914, 13.86], [0.394, 2.088, 11.571], [1.011, 0.326, 6.971], [6.202, 9.382, 7.098], [7.5, 10.535, 12.057], [4.406, 6.244, 7.439], [1.91, 1.123, 5.869], [3.037, 5.492, 7.83], [6.726, 3.792, 5.41], [10.164, 8.204, 6.858], [1.21, 6.59, 10.102], [8.776, 0.769, 12.748], [1.438, 10.536, 12.584], [8.479, 3.146, 11.774], [7.624, 4.59, 7.828], [2.246, 9.026, 10.582], [6.271, 10.023, 12.969], [2.843, 2.438, 12.701], [2.615, 1.07, 10.432], [8.337, 10.475, 8.088], [10.288, 6.881, 9.399], [7.386, 8.302, 9.136], [2.21, 4.207, 9.682], [7.964, 9.145, 11.391], [5.408, 3.419, 7.692], [9.9, 5.67, 8.393], [2.277, 9.214, 12.206], [5.034, 9.069, 13.259], [10.489, 1.35, 7.676], [3.357, 1.663, 6.396], [2.341, 5.565, 10.598], [8.288, 2.269, 6.756], [2.028, 5.277, 12.181], [3.848, 6.382, 10.692], [10.445, 4.054, 16.205], [7.722, 7.768, 10.615], [9.252, 4.658, 5.906], [2.946, 2.609, 7.677], [0.332, 9.541, 6.245], [3.775, 9.721, 12.554], [2.288, 4.052, 8.005], [7.985, 3.82, 6.438], [8.599, 2.178, 9.392], [7.576, 2.554, 10.581], [4.647, 9.438, 7.477], [2.761, 10.198, 9.571], [0.233, 6.815, 6.223], [1.908, 10.267, 8.195], [6.268, 4.406, 8.681], [8.918, 1.454, 7.994], [4.84, 5.424, 6.074], [9.357, 3.655, 15.118], [10.433, 8.205, 8.472], [1.947, 7.828, 12.978], [6.509, 3.69, 10.096], [7.622, 9.087, 7.751], [9.117, 6.956, 10.517], [4.16, 0.255, 6.624], [5.475, 5.844, 8.648], [9.58, 2.195, 12.519], [4.175, 7.852, 7.23], [10.364, 5.351, 6.861], [8.543, 8.26, 6.698], [1.026, 4.237, 7.004], [1.583, 6.302, 13.423], [10.245, 1.235, 17.26], [4.233, 2.712, 5.48], [6.87, 1.159, 11.038], [5.255, 3.833, 6.095], [8.508, 6.545, 18.696], [7.006, 0.781, 23.33], [10.555, 2.624, 19.016], [7.009, 4.28, 23.34], [1.754, 0.779, 23.331], [4.922, 2.78, 17.715], [3.05, 9.521, 22.962], [1.884, 0.705, 15.944], [6.707, 5.978, 19.074], [9.776, 2.529, 21.571], [5.675, 0.657, 19.738], [0.616, 4.465, 19.697], [6.604, 4.993, 17.278], [9.447, 7.781, 23.383], [7.054, 6.027, 21.379], [1.827, 4.657, 16.642], [3.068, 5.284, 18.076], [7.051, 9.531, 21.373], [1.86, 6.222, 19.251], [0.532, 0.785, 19.747], [5.735, 7.677, 19.628], [1.772, 2.9, 17.841], [7.055, 2.537, 21.377], [9.289, 7.157, 15.734], [8.34, 0.412, 16.58], [1.802, 6.025, 21.379], [3.053, 2.525, 22.964], [7.006, 7.782, 23.332], [4.752, 9.388, 19.171], [8.176, 2.667, 15.586], [8.302, 9.527, 22.957], [4.522, 9.523, 21.571], [0.388, 0.779, 21.857], [8.303, 2.527, 22.961], [0.847, 6.356, 17.471], [8.303, 6.028, 22.964], [3.051, 6.023, 22.966], [0.388, 7.778, 21.858], [4.196, 7.775, 23.389], [3.654, 3.866, 13.833], [4.201, 4.273, 23.391], [6.858, 10.09, 15.489], [5.637, 7.775, 21.861], [3.055, 8.155, 19.294], [4.525, 6.025, 21.578], [6.64, 2.413, 19.252], [1.754, 7.775, 23.334], [0.391, 4.278, 21.861], [10.025, 10.338, 15.337], [1.586, 9.603, 19.26], [9.447, 0.775, 23.382], [9.774, 9.529, 21.565], [5.968, 4.249, 19.783], [4.195, 0.77, 23.384], [1.805, 2.535, 21.377], [8.58, 5.023, 14.601], [2.971, 3.27, 15.599], [4.816, 8.895, 14.858], [6.325, 3.336, 16.311], [5.642, 4.277, 21.865], [2.443, 5.587, 14.612], [3.295, 1.786, 17.148], [3.184, 0.199, 18.532], [4.527, 2.528, 21.577], [1.801, 9.526, 21.375], [9.45, 4.276, 23.384], [5.636, 0.775, 21.859], [8.61, 9.36, 17.681], [9.703, 7.66, 17.697], [1.758, 4.278, 23.339], [0.433, 7.885, 19.568], [9.775, 6.028, 21.575], [8.604, 2.808, 19.019], [4.964, 7.522, 12.721], [4.623, 0.685, 15.874], [5.379, 3.497, 14.594], [6.994, 1.569, 17.427], [0.555, 0.187, 16.397], [5.413, 9.9, 15.913], [4.982, 5.067, 12.432], [0.805, 9.423, 17.32], [8.183, 7.22, 13.428], [5.315, 9.186, 17.256], [5.08, 6.368, 11.708], [9.056, 6.509, 14.37], [10.514, 6.254, 13.732]]}, "run_times": ["melt and quench of 2 cells with the learned potential PET-MAD, 64 runs (158 atoms): 2,179 to 6,415 s each on 4 vCPUs (AMD EPYC, Intel Xeon).", "r²SCAN relaxation, 128 runs (158 atoms): 103 to 735 s each on 16 vCPUs (AMD EPYC, Intel Xeon).", "HSE06 single point, 4 runs (158 atoms): 361 to 470 s each on 16 vCPUs (AMD EPYC)."]}